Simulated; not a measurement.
{"formula": "BaNi2F8", "space_group": "C2", "property": "magnetic ordering temperature, exchange couplings and magnons", "method": {"name": "r²SCAN+U (U = 2.4 eV on Ni) fit to collinear orders' energies, with a classical Monte Carlo", "program": "The DFT code and UppASD 6.0.2", "known_error": "On oxides and fluorides with a U it was mostly too low, and came within a quarter of the measured ordering temperature for 7 of 9 in our first test but only 1 of 11 in a second, where it gave 0.1 to 2 times the measured one, and it was far too high for a ferromagnetic iodide."}, "notes": ["These values belong to the calculated collinear order, which may well not be the real one, and another order would have others.", "The couplings are from the energies of collinear orders, with the relaxed crystal held. 22 runs were made, in cells of up to 22 atoms. The k-meshes have 30 to 60 points.", "The Curie–Weiss temperature is much rougher than an ordering temperature, and can have the wrong sign where couplings compete.", "A coupling's neighbours are the number of such pairs that an atom of its first site has, on average.", "With the same couplings, quantum spins S would have mean-field and Curie–Weiss temperatures (S + 1)/S times as large as these classical ones.", "With a U the couplings and magnons may still be too strong. Classical spins order too low, which can hide that in the temperature.", "The remaining notes are on the crystal's structure and ground state.", "In our tests on five chlorides and bromides, the gap in r²SCAN with a U was up to 1.5 eV too narrow. We have tested no fluoride, whose gap may be several eV too narrow.", "r²SCAN+U can choose the wrong magnetic order, or give one to a crystal that really has none."], "caution": "Some of these results are doubtful; see the notes after them.", "values": {"curie_temperature_K": 42, "mean_field_temperature_K": 69, "curie_weiss_temperature_K": 69, "model_keeps_the_order": true, "magnon_bandwidth_meV": 59, "spin_wave_stiffness_meV_Å2": 61, "exchange_stiffness_pJ_per_m": 0.32, "mean_spins_with_what_they_induce_μB": {"Ni": 1.0}, "chief_couplings": [{"pair": "Ni–Ni", "distance_Å": 3.57, "neighbours": 2, "J_meV": 3.32}, {"pair": "Ni–Ni", "distance_Å": 3.6, "neighbours": 2, "J_meV": 3.89}, {"pair": "Ni–Ni", "distance_Å": 4.83, "neighbours": 2, "J_meV": 0.2}, {"pair": "Ni–Ni", "distance_Å": 5.3, "neighbours": 2, "J_meV": 0.27}, {"pair": "Ni–Ni", "distance_Å": 5.95, "neighbours": 1, "J_meV": 0.16}, {"pair": "Ni–Ni", "distance_Å": 6.04, "neighbours": 1, "J_meV": 0.09}, {"pair": "Ni–Ni", "distance_Å": 7.17, "neighbours": 2, "J_meV": 1.05}]}, "structure": {"cell": {"a": 12.466, "b": 4.83, "c": 5.303, "beta": 107.49}, "sites": [["Ba", "2a", 0, 0, 0], ["Ni", "4c", 0.2482, 0.0908, 0.7468], ["F", "4c", 0.1065, 0.2037, 0.663], ["F", "4c", 0.1078, 0.4793, 0.165], ["F", "4c", 0.2044, 0.7905, 0.903], ["F", "4c", 0.206, 0.9011, 0.3949]], "relaxed_in": "r²SCAN+U (U = 2.4 eV on Ni)", "starting_structure": "a calculated one from the Alexandria database"}, "ground_state": {"method": "r²SCAN+U", "program": "dft", "energy_above_hull_meV_per_atom": 38, "magnetic_order": "ferromagnetic", "kind_of_order_is_decided_in_this_method": false}, "notes_on_the_results": {"notes": ["They are fitted to E = −Σ J e·e over pairs of unit vectors, so a positive J favours parallel spins. There are 13 couplings, out to 7.5 Å, which take in those of longer bonds. Of the couplings, 6 are too small to tell from none, and taken as none. The fit has no separate term for one bond within that reach, at 7.17 Å, so its coupling is either missing or taken in by others. The fit misses the energies by 0.07 meV per spin, where those energies span 15 meV per spin.", "All of one atom's couplings add up to: Ni +17.7 meV.", "In the model this order is stable against every small turn, so no spiral, canting or other order lies lower.", "In one direction its order has next to no stiffness, since its layers or chains are hardly coupled or since couplings cancel, and a lone layer or chain of such spins never quite orders. So the Monte Carlo's figure is only an estimate: the temperature at which the order spreads across the finite sample that was simulated, or across one of its layers. Whether and where the real crystal orders would depend on its anisotropy and on quantum fluctuations, which are left out.", "The magnons are from linear spin-wave theory without anisotropy. Their stiffness is the geometric mean of three principal values that run from 9.0 to 180 meV Å².", "The remaining notes are on the crystal's structure and ground state.", "The magnetic order is undecided, since the lowest states are too close to rank with confidence.", "The gap depends on the order: in r²SCAN+U and on the same k-points, another state, with opposed spins and no net moment, has a gap that is 0.17 eV wider."]}, "run_times": {"this_property": ["r²SCAN+U single point, 11 runs (spin-polarised): from 23 s (11 atoms, 60 k-points) to 65 s (22 atoms, 30 k-points) on 4 vCPUs (Intel Xeon), summing to 8.9 min.", "r²SCAN+U single point, 11 runs (22 atoms, spin-polarised): from 8 s (32 k-points) to 29 s (36 k-points) on 16 vCPUs, summing to 3.4 min.", "UppASD, classical Heisenberg Monte Carlo temperature scan with the model's ground state and spin waves (2 spins and 12 couplings per cell, supercells of some thousands of spins): 31 s on 16 vCPUs (AMD EPYC).", "Together these used 98 vCPU-minutes."]}}